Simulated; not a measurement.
{"title": "Infrared bands before and after a step. GeH₄(g) → GeH₃* + H*, at the two atoms of one dimer (bare Ge and bare Ge) on Ge(001)-2×1", "sort": "dissociative adsorption", "process": "epitaxy on Ge from the vapour, or its doping, pretreatment or contamination", "equation": "GeH₄(g) → GeH₃* + H*", "surface": "Ge(001)-2×1: rows of dimers, eight to a cell. It is clean. The site is the two atoms of one dimer (Ge and Ge), which are bare. In the equation, * marks a group on the surface.", "molecules": ["germane"], "series": [{"series": "dissociative adsorption, as the crystal changes (reaction: GeH₄(g) → GeH₃* + H*; face: (001)-2×1; cover of the other sites: none; site: the two atoms of one dimer)", "what_changes": "the crystal", "here": "Ge, at the two atoms of one dimer (bare Ge and bare Ge)"}, {"series": "dissociative adsorption, as the reaction changes (crystal: Ge; face: (001)-2×1; cover of the other sites: none; at the two atoms of one dimer (bare Ge and bare Ge))", "what_changes": "the reaction", "here": "GeH₄(g) → GeH₃* + H*"}, {"series": "dissociative adsorption, as the crystal changes (reaction: GeH₄(g) → GeH₃* + H*; face: (001)-2×1; cover of the other sites: none; strain: that of growth on Ge; at the two atoms of one dimer (bare Ge and bare Ge))", "what_changes": "the crystal", "here": "Ge"}, {"series": "dissociative adsorption, as the face changes (reaction: GeH₄(g) → GeH₃* + H*; crystal: Ge; cover of the other sites: none)", "what_changes": "the face", "here": "(001)-2×1, at the two atoms of one dimer (bare Ge and bare Ge)"}, {"series": "dissociative adsorption, as the cover of the other sites changes (reaction: GeH₄(g) → GeH₃* + H*; crystal: Ge; face: (001)-2×1; at the two atoms of one dimer (bare Ge and bare Ge))", "what_changes": "the cover of the other sites", "here": "none"}, {"series": "dissociative adsorption, as the site changes (reaction: GeH₄(g) → GeH₃* + H*; crystal: Ge; face: (001)-2×1; cover of the other sites: none)", "what_changes": "the site", "here": "at the two atoms of one dimer (bare Ge and bare Ge)"}, {"series": "dissociative adsorption, as the site's atoms change (reaction: GeH₄(g) → GeH₃* + H*; crystal: Ge; face: (001)-2×1; cover of the other sites: none; site: the two atoms of one dimer)", "what_changes": "the site's atoms", "here": "at the two atoms of one dimer (bare Ge and bare Ge)"}, {"series": "dissociative adsorption, as the strain changes (reaction: GeH₄(g) → GeH₃* + H*; crystal: Ge; face: (001)-2×1; cover of the other sites: none; at the two atoms of one dimer (bare Ge and bare Ge))", "what_changes": "the strain", "here": "none"}, {"series": "dissociative adsorption, as the top layers change (reaction: GeH₄(g) → GeH₃* + H*; crystal: Ge; face: (001)-2×1; cover of the other sites: none; site: the two atoms of one dimer)", "what_changes": "the top layers", "here": "the crystal's own, at the two atoms of one dimer (bare Ge and bare Ge)"}], "method": {"structures": "The slab has 7 atomic layers, and was built at the bulk's r²SCAN+rVV10 lattice constants. Its lowest two layers are held, as is the underside's ending of H. The top's reconstruction and cover were chosen, and weren't tested against others. A learned potential (or in a few steps a rule) proposed the step's product, and r²SCAN+rVV10 in our DFT code relaxed it and the surface before the step. Lower forms may exist. The group at Ge145 after the step was first turned by half a turn about its bond to Ge12, from the top of its torsion. The periodic cell is 16.00 by 16.00 Å at 90°, with about 10 Å of vacuum along z. For this record each method relaxed all but the 64 held atoms again, in that same cell, by our quasi-Newton optimiser on VASP's forces, to 0.015 eV/Å unless a doubt says otherwise.", "dft": "Plane-wave PAW DFT in VASP 6.6.1, with a cutoff of 520 eV, the single k-point (0.25, 0.25), Gaussian smearing of 0.02 eV, a dipole correction, and no spin unless a note says so. The slab's Ge has no semicore shells, but for some or all of the atoms that move. A value is r²SCAN+rVV10's unless it names another method.", "vibrations": "Each method's force constants are from central differences of its forces, at ±0.03 Å, or ±0.015 Å for an H on C, N, O, F or another H. Only the atoms whose positions are listed move: the added and the reacting groups, some other groups whose bond to H the step stretches, shortens or turns, and some of the atoms that hold them. The others are held in place, and atoms that a translation of the slab relates share their constants.", "bands": "A band gathers nearby modes with one assignment, and gives their summed intensity and their mean wavenumber, weighted by the intensities of r²SCAN+rVV10's modes. Another method's modes, and those with every moving H replaced by D, are matched by overlap, and left out where that is poor. Modes under 300 cm⁻¹ aren't given, nor the slab's own, nor most that are dark because like groups move out of phase. A band's coupling is the kinetic energy that the held neighbours would have as free masses, as a share of its own. It's stated from 4%, where the band is less sure, and the band is left out from 8%, or from 30% for a ligand's own motion. Some that are given still lie among the slab's own phonons, and would mix with them.", "assignments": "Our code makes the assignments, by each bond's share of the potential energy and the bends' kinetic energies. Shares are rough for bends, and for bonds in a ring or a bridge, so a name with a share under half is unsure too. “On” lists a group's bonded neighbours, and a dash says nothing of a bond's order. Symmetric and antisymmetric compare a bridge's bonds to like atoms, and otherwise the like bonds of the atom that is named first. A force constant is the Cartesian one between the bond's two atoms, along the bond, and not a valence one.", "intensities": "An intensity is the usual double-harmonic one, per mole of cells, for only the named directions of the field. The normal one is from the slope of the whole cell's dipole, so it includes the slab's screening, and is that for a field in the vacuum. That slope is found from the forces in fields of ±0.1 V/Å. The in-plane one sums both directions, from PBEsol's Born charges by perturbation theory, with no dipole correction. These are rough on so few k-points, and what their sum misses zero by is taken off the slab's own heavy atoms.", "anharmonicity": "“With anharmonicity” is an estimate for stretches of H, which takes each bond as a Morse oscillator whose exponent is from DFT's forces at ±0.06 Å, with one exponent for all of a carbon's H. It's rough for hydrogen-bonded groups."}, "known_errors": ["Against 31 measured bands of groups on semiconductors, r²SCAN+rVV10's wavenumbers (with anharmonicity for stretches of H, and otherwise harmonic) are a median 0.6% off, or 12 cm⁻¹, with 12 too high. 30 are within 6%, and the worst is 7% off. Of 23 differences of 20 cm⁻¹ or more between like bands, 23 have the right sign, and their median error is 30%. That passed our marks, which were a median of 2.5%, nine in ten within 6%, four signs in five, and differences to 50%.", "Intensities weren't checked on surfaces. In 21 measured bands of 8 small gases, r²SCAN+rVV10's are a median 18% off, and lie between 0.7 and 1.6 times the measured ones, which are themselves unsure by 10 to 20%.", "On 10 structures, letting one more shell of atoms move moved the bands above 1200 cm⁻¹ by a median of under 0.1% (at most 0.9%), and moved or split the lower ones by a median 0.7% (at most 7.4%). The former's intensities of over 10 km/mol changed by a median of under 1% (at most 87%).", "On 10 structures, a cutoff of 800 eV with finer grids (or on a metal a finer k-mesh and semicore shells) moved the bands above 1200 cm⁻¹ by a median 0.4% (at most 0.9%), and moved or split the lower ones by a median 0.2% (at most 2.1%). The former's intensities of over 10 km/mol changed by a median 3% (at most 25%).", "Wavenumbers are unscaled, and are for this one structure at rest, with its periodic images moving in phase. Overtones, Fermi resonances, line widths, temperature, other conformers and sites, and coupling to groups that are held are all left out."], "after_the_step": {"moving_atoms": "Ge₃H₄", "modes_given": "11 of 21", "bands": [{"assignment": "antisymmetric Ge–H stretch of GeH₃ on Ge", "at": "Ge145", "modes": 2, "harmonic_per_cm": {"r²SCAN+rVV10": 2139, "rev-vdW-DF2": 2055, "PBEsol": 2084}, "range_per_cm": [2133, 2142], "by_field_per_cm": {"normal": 2133, "in_plane": 2139}, "with_anharmonicity_per_cm": 2060, "harmonic_with_D_per_cm": 1525, "normal_intensity_km_per_mol": {"r²SCAN+rVV10": 26, "rev-vdW-DF2": 24, "PBEsol": 13}, "in_plane_intensity_km_per_mol": {"PBEsol": 310}, "bond_Å": {"r²SCAN+rVV10": 1.53, "rev-vdW-DF2": 1.544, "PBEsol": 1.537}, "force_constant_eV_per_Å2": 15.7}, {"assignment": "symmetric Ge–H stretch of GeH₃ on Ge", "at": "Ge145", "modes": 1, "harmonic_per_cm": {"r²SCAN+rVV10": 2110, "rev-vdW-DF2": 2021, "PBEsol": 2054}, "with_anharmonicity_per_cm": 2032, "harmonic_with_D_per_cm": 1496, "normal_intensity_km_per_mol": {"r²SCAN+rVV10": 21, "rev-vdW-DF2": 27, "PBEsol": 29}, "in_plane_intensity_km_per_mol": {"PBEsol": 81}, "bond_Å": {"r²SCAN+rVV10": 1.531, "rev-vdW-DF2": 1.545, "PBEsol": 1.538}, "force_constant_eV_per_Å2": 15.6}, {"assignment": "Ge–H stretch of GeH on three Ge", "at": "Ge11", "modes": 1, "harmonic_per_cm": {"r²SCAN+rVV10": 2044, "rev-vdW-DF2": 1938, "PBEsol": 1977}, "with_anharmonicity_per_cm": 1963, "harmonic_with_D_per_cm": 1455, "normal_intensity_km_per_mol": {"r²SCAN+rVV10": 20, "rev-vdW-DF2": 20, "PBEsol": 17}, "in_plane_intensity_km_per_mol": {"PBEsol": 15}, "bond_Å": {"r²SCAN+rVV10": 1.544, "rev-vdW-DF2": 1.563, "PBEsol": 1.554}, "force_constant_eV_per_Å2": 14.8}, {"assignment": "antisymmetric deformation of GeH₃ on Ge", "at": "Ge145", "modes": 2, "harmonic_per_cm": {"r²SCAN+rVV10": 875, "rev-vdW-DF2": 843, "PBEsol": 839}, "range_per_cm": [872, 877], "harmonic_with_D_per_cm": 622, "normal_intensity_km_per_mol": {"r²SCAN+rVV10": 1.6, "rev-vdW-DF2": 2.2, "PBEsol": 1.5}, "in_plane_intensity_km_per_mol": {"PBEsol": 120}}, {"assignment": "umbrella of GeH₃ on Ge", "at": "Ge145", "modes": 1, "harmonic_per_cm": {"r²SCAN+rVV10": 765, "rev-vdW-DF2": 739, "PBEsol": 729}, "harmonic_with_D_per_cm": 549, "normal_intensity_km_per_mol": {"r²SCAN+rVV10": 110, "rev-vdW-DF2": 100, "PBEsol": 96}, "in_plane_intensity_km_per_mol": {"PBEsol": 170}}, {"assignment": "bend of GeH on three Ge", "at": "Ge11", "modes": 2, "harmonic_per_cm": {"r²SCAN+rVV10": 555, "rev-vdW-DF2": 521, "PBEsol": 524}, "harmonic_with_D_per_cm": 397, "normal_intensity_km_per_mol": {"r²SCAN+rVV10": 0.4, "rev-vdW-DF2": 0.3, "PBEsol": 0.3}, "in_plane_intensity_km_per_mol": {"PBEsol": 980}}, {"assignment": "rock of GeH₃ on Ge", "at": "Ge145", "modes": 2, "harmonic_per_cm": {"r²SCAN+rVV10": 446, "rev-vdW-DF2": 428, "PBEsol": 431}, "range_per_cm": [445, 454], "harmonic_with_D_per_cm": 327, "normal_intensity_km_per_mol": {"r²SCAN+rVV10": 0.9, "rev-vdW-DF2": 1.0, "PBEsol": 0.7}, "in_plane_intensity_km_per_mol": {"PBEsol": 49}}], "agreement": "rev-vdW-DF2's wavenumbers lie a mean 4.4% below r²SCAN+rVV10's, and it agrees on the order of 5 of 5 pairs of bands 20 to 200 cm⁻¹ apart. PBEsol's wavenumbers lie a mean 3.8% below r²SCAN+rVV10's, and it agrees on the order of 5 of 5 pairs of bands 20 to 200 cm⁻¹ apart.", "positions_Å": "Ge11 8.67 8.00 14.06; Ge12 11.18 8.00 14.11; Ge145 12.21 8.00 16.29; H146 8.22 8.00 15.53; H147 11.77 6.77 17.09; H148 13.73 7.97 16.12; H149 11.83 9.27 17.06"}, "difference_spectrum": {"about": "r²SCAN+rVV10's harmonic spectrum of the moving groups alone, after the step less before, for a field along the normal, with Gaussian lines 20 cm⁻¹ wide at half height. These are its largest peaks above 950 cm⁻¹ that come from the bands given, each as the km/mol of one line of the same height. A band that only shifts makes a loss beside a gain, though one of the two can be too low or too weak to be listed. Gases aren't included. Nor are any groups that were held, whose intensities can change by as much or more, as an adsorbate screens or turns them.", "peaks": [{"per_cm": 2132, "gain": 27, "mostly": "antisymmetric Ge–H stretch of GeH₃ on Ge"}, {"per_cm": 2111, "gain": 22, "mostly": "symmetric Ge–H stretch of GeH₃ on Ge"}, {"per_cm": 2044, "gain": 20, "mostly": "Ge–H stretch of GeH on three Ge"}]}, "notes": ["No bands were calculated before the step, where the reacting site has only bare atoms."], "run_times": ["r²SCAN+rVV10 relaxation in VASP, after a rough warm-up in PBEsol (149 atoms): 5,895 s on 32 vCPUs (Intel Xeon).", "r²SCAN+rVV10 force constants and dipole derivatives by finite differences in VASP, after a rough warm-up in PBEsol, 2 runs (149 atoms): 7,497 to 21,259 s each on 32 vCPUs (Intel Xeon).", "r²SCAN+rVV10 forces in two fields along the normal in VASP, after a rough warm-up in PBEsol (149 atoms): 1,232 s on 32 vCPUs (Intel Xeon).", "rev-vdW-DF2 relaxation in VASP, after a rough warm-up in PBEsol (149 atoms): 2,478 s on 16 vCPUs (Intel Xeon).", "rev-vdW-DF2 force constants and dipole derivatives by finite differences in VASP, after a rough warm-up in PBEsol (149 atoms): 17,402 s on 16 vCPUs (Intel Xeon).", "rev-vdW-DF2 forces in two fields along the normal in VASP, after a rough warm-up in PBEsol (149 atoms): 1,259 s on 16 vCPUs (AMD EPYC).", "PBEsol relaxation in VASP, after a rough warm-up in PBEsol (149 atoms): 627 s on 16 vCPUs (AMD EPYC).", "PBEsol force constants and dipole derivatives by finite differences in VASP, after a rough warm-up in PBEsol (149 atoms): 8,303 s on 16 vCPUs (Intel Xeon).", "PBEsol Born charges by perturbation theory in VASP, after a rough warm-up in PBEsol (149 atoms): 4,590 s on 16 vCPUs (AMD EPYC).", "PBEsol forces in two fields along the normal in VASP, after a rough warm-up in PBEsol (149 atoms): 791 s on 16 vCPUs (Intel Xeon)."]}